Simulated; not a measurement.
{"series": "The hops that limit the travel of guests between the sites in zinc-blende BAs, at the charge 0", "what_changes": "the guest", "about": "These values are gathered from the members' own records, and the series may have further members that aren't given here. A pair of members is compared in the methods that have both. The methods disagree on it if two put it in opposite orders, each by more than any stated margin, and it's otherwise too close to tell if one is within that margin. Signs are counted likewise. A percentage is null where the mean size is within the margin. Agreement between methods doesn't show that they're right.", "quantities": [{"quantity": "the migration volume, in Å³", "methods_and_checks": ["Plane-wave PAW DFT, from supercells' stresses, with each method on its own lattice. This kind missed its check against measurements. The main methods missed five measured migration volumes, all small, by 93% of their mean size on average. Only one was in a host with a gap, germanium, where r²SCAN has the right sign but over twice the size. No saddle's anisotropy was checked. A migration volume can depend on the supercell's size, mostly in oxides and Ge. In r²SCAN a larger supercell changed 13 of 77 migration volumes by over 10% and 0.5 Å³, with a median of 19% among those. Ten of them were among the 32 in oxides, and two among the five in Ge."], "members": [{"member": "an interstitial Ar", "r²SCAN": 4.9, "HSE06": 4.5, "PBEsol": 4.4}, {"member": "an interstitial C", "note": "By the search, a change of spin on the way could lower the barrier.", "r²SCAN": 0.4, "HSE06": 0.6, "PBEsol": 0.8}, {"member": "an interstitial Co", "r²SCAN": 4.2, "HSE06": 3.8, "DD-r²SCAN": 4.0}, {"member": "an interstitial Cr", "note": "By the search, a change of spin on the way could lower the barrier.", "r²SCAN": 9.2, "HSE06": 8.9, "PBEsol": 8.9}, {"member": "an interstitial Fe", "r²SCAN": 4.6, "HSE06": 5.2, "PBEsol": 5.0}, {"member": "an interstitial Ge", "r²SCAN": -3.2, "HSE06": -3.0, "PBEsol": -2.8}, {"member": "an interstitial He", "r²SCAN": 2.2, "HSE06": 2.2, "PBEsol": 2.2}, {"member": "an interstitial Hf", "r²SCAN": 6.9, "HSE06": 7.2, "DD-r²SCAN": 7.2}, {"member": "an interstitial Mn", "r²SCAN": 5.6, "HSE06": 4.9, "PBEsol": 5.5}, {"member": "an interstitial Ni", "r²SCAN": 1.1, "HSE06": 1.1, "PBEsol": 0.7}, {"member": "an interstitial O", "r²SCAN": -1.9, "HSE06": -2.1, "PBEsol": -2.0}, {"member": "an interstitial Pd", "r²SCAN": -1.0, "HSE06": -0.7, "PBEsol": -1.3}, {"member": "an interstitial Pt", "r²SCAN": 6.3, "HSE06": 5.6, "PBEsol": 5.5}, {"member": "an interstitial Ru", "r²SCAN": 6.0, "HSE06": 5.4, "PBEsol": 5.1}, {"member": "an interstitial S", "note": "The atom that moves most is B.", "r²SCAN": 2.8, "HSE06": 2.8, "PBEsol": 2.7}, {"member": "an interstitial Si", "note": "The atom that moves most is B.", "r²SCAN": -2.3, "HSE06": -1.9, "PBEsol": -2.3}, {"member": "an interstitial Sn", "note": "The atom that moves most is B. In its lowest form the added Sn has taken a site of B, and the lattice nearby has made room for the B that it ousted.", "r²SCAN": -6.4, "HSE06": -6.5, "PBEsol": -6.9}, {"member": "an interstitial Ta", "note": "The atom that moves most is As.", "r²SCAN": 8.0, "HSE06": 7.7, "PBEsol": 7.3}, {"member": "an interstitial Ti", "r²SCAN": 7.4, "HSE06": 7.2, "PBEsol": 7.0}, {"member": "an interstitial Zr", "r²SCAN": 8.2, "HSE06": 8.4, "DD-r²SCAN": 8.4}, {"member": "an interstitial vanadium", "note": "By the search, a change of spin on the way could lower the barrier.", "r²SCAN": 7.9, "HSE06": 7.8, "PBEsol": 7.6}], "agreement": {"margin": 0.7, "all methods": {"on_each_member's_sign": {"agree": 18, "disagree": 0, "too_close_to_tell": 3}, "on_each_pair's_order": {"agree": 184, "disagree": 0, "too_close_to_tell": 26}}, "HSE06 against r²SCAN": {"on_each_member's_sign": {"agree": 19, "disagree": 0, "too_close_to_tell": 2}, "on_each_pair's_order": {"agree": 187, "disagree": 0, "too_close_to_tell": 23}, "mean_difference": -0.0857, "mean_absolute_difference_as_percent_of_the_mean_size": 6.2, "mean_absolute_difference_in_changes_between_members_as_percent_of_their_mean_size": 8.3}, "PBEsol against r²SCAN": {"on_each_member's_sign": {"agree": 16, "disagree": 0, "too_close_to_tell": 2}, "on_each_pair's_order": {"agree": 136, "disagree": 0, "too_close_to_tell": 17}, "mean_difference": -0.233, "mean_absolute_difference_as_percent_of_the_mean_size": 8.1, "mean_absolute_difference_in_changes_between_members_as_percent_of_their_mean_size": 8.5}, "DD-r²SCAN against r²SCAN": {"on_each_member's_sign": {"agree": 3, "disagree": 0}, "on_each_pair's_order": {"agree": 3, "disagree": 0}, "mean_difference": 0.1, "mean_absolute_difference_as_percent_of_the_mean_size": 3.6, "mean_absolute_difference_in_changes_between_members_as_percent_of_their_mean_size": 12.5}}}]}